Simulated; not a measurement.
{"formula": "MnAlSi", "space_group": "I4mm", "property": "spin–orbit splittings at the band edges", "method": {"name": "r²SCAN with spin–orbit coupling", "program": "dft", "known_error": "In our tests on 11 semiconductors with no atom heavier than tellurium, r²SCAN's split-off energies were typically 5% under the measured ones (in Carrier and Wei, arXiv:cond-mat/0403409), while its gaps are usually too narrow, and its spin splittings have had only one test against measurement (Sakano et al., arXiv:1205.3005)."}, "notes": ["The bands, and so the gap, were made self-consistent with spin–orbit coupling, with no atom moved.", "Coordinates of k are in the reciprocal axes of the conventional cell.", "The remaining notes are on the crystal's structure and ground state.", "In an intermetallic compound, boride, carbide or silicide of a transition metal, the gap in r²SCAN can be too wide as well as too narrow."], "caution": "Some of these results are doubtful; see the notes after them.", "structure": {"cell": {"a": 2.998, "c": 7.924}, "sites": [["Mn", "2a", 0, 0, 0], ["Al", "2a", 0, 0, 0.3272], ["Si", "2a", 0, 0, 0.6419]], "relaxed_in": "r²SCAN", "starting_structure": "a calculated one from the Alexandria database"}, "values": {"r²SCAN_gap_without_the_coupling_eV": 0.87, "r²SCAN_gap_with_the_coupling_eV": 0.85, "valence_top_at": "near zone-boundary point k = (0, 0, 1)", "conduction_bottom_at": "near k = (0.25, 0, 1)", "valence_spin_splitting_meV": 1, "valence_spin_splitting_coefficient_α_eV_Å": 0.07, "conduction_spin_splitting_meV": 25}, "ground_state": {"method": "r²SCAN", "program": "dft", "energy_above_hull_meV_per_atom": 29, "magnetic_order": "none"}, "notes_on_the_results": {"notes": ["r²SCAN's gap with the coupling, 0.85 eV, is well under HSE06's with spin–orbit coupling, 2.02, which can make the spin splittings many times too large.", "Without the coupling, neither edge is a threefold level that lies clear of the other bands, so no split-off energy is given.", "Spins at the valence edge: the band's two branches lie 1.1 meV apart. The edge lies 0.008 Å⁻¹ from the zone-boundary point k = (0, 0, 1), where time reversal makes them meet, and under 1 meV higher than the band there. Near that point they part by 2αk, with a linear coefficient α of 0.07 eV Å across [0 0 1] and next to nothing along it. The spins circle round the point at right angles to k, in Rashba's pattern. Their component along any one axis makes up at most 50% of their squared length, with each direction of k weighted by its splitting squared.", "Spins at the conduction edge: the band's two branches lie 25 meV apart. The edge is a valley away from the k-points at which time reversal makes them meet, so it has no Rashba coefficient.", "The remaining notes are on the crystal's structure and ground state.", "The crystal lies 29 meV per atom above another structure of this formula, one from our own calculations in space group P4/nmm."]}, "run_times": {"this_property": ["r²SCAN+SOC single point with band energies (3 atoms, 400 k-points, with a search for the band edges): 19 s on 4 vCPUs (AMD EPYC)."]}}